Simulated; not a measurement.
{"formula": "Mg4Ir7Sb6", "space_group": "Im-3m", "property": "relaxed structure and formation energy", "method": {"name": "r²SCAN", "program": "our DFT code", "known_error": "On compounds other than oxides and halides in our tests, it missed measured formation enthalpies by 0.06 eV per atom and volumes by 1.6% on average. Its competing phases and elements may have used any of our builds. Put on one zero, their energies agreed within 0.13 meV per atom in nine of ten, but about one magnetic run in fifty ended in another state."}, "notes": ["A learned potential took the relaxation's first steps, and DFT finished it. No distortion of lower symmetry was looked for, except any that an order of spins or orbitals brings, so the crystal may be unstable against one.", "The values with spin–orbit coupling rest on a further run, with no atom moved. All the others leave it out. In our tests on six compounds, our DFT code and VASP differed by 0.01 eV per atom on average in the coupling's effect on the formation energy.", "The hull is built from a list of measured and predicted phases of these elements, in the same method. Most of those were relaxed by a learned potential and then loosely by DFT, which in a few left the potential's cell as it was.", "In our tests the cohesive energies of 22 transition metals missed by 0.4 eV per atom on average, and a compound carries its elements' errors in proportion.", "The states at the Fermi level are averaged over about 0.1 eV.", "A label such as Ir1 counts that element's sites, in the structure's order.", "The formation energy is relative to hcp Mg, fcc Ir and rhombohedral Sb.", "Our list of phases has no other structure of this formula, so none was compared."], "structure": {"cell": {"a": 8.523}, "sites": [["Mg", "8c", 0.25, 0.25, 0.25], ["Ir", "2a", 0, 0, 0], ["Ir", "12d", 0.25, 0, 0.5], ["Sb", "12e", 0.3132, 0, 0]], "relaxed_in": "r²SCAN", "before_relaxation": {"source": "a guess, made by putting other elements into another crystal's structure, and relaxing or resizing it with learned potentials", "space_group": "Im-3m", "cell": {"a": 8.502}, "sites": [["Mg", "8c", 0.25, 0.25, 0.25], ["Ir", "2a", 0, 0, 0], ["Ir", "12d", 0.25, 0, 0.5], ["Sb", "12e", 0.313, 0, 0]]}}, "values": {"formation_energy_eV_per_atom": -0.363, "energy_above_hull_meV_per_atom": 64, "cohesive_energy_eV_per_atom": 4.6, "band_gap_eV": 0.0, "states_at_fermi_level_per_eV_per_atom": 0.22, "unenhanced_sommerfeld_coefficient_mJ_per_K2_per_mol_of_atoms": 0.53, "density_g_per_cm3": 11.66, "volume_Å3_per_atom": 18.21, "magnetic_order": "none", "formation_energy_with_spin_orbit_eV_per_atom": -0.335, "band_gap_with_spin_orbit_eV": 0.0, "states_at_fermi_level_with_spin_orbit_per_eV_per_atom": 0.24, "dimensions_of_bonding": 3, "is_polar": false, "nearest_neighbours_Å": {"Ir–Sb": 2.66, "Mg–Ir": 3.01}, "neighbours": {"Mg": "6 Ir at 3.01 Å and 6 Sb at 3.06 Å [distorted cuboctahedron]", "Ir1": "6 Sb at 2.67 Å [octahedron]", "Ir2": "4 Sb at 2.66 Å, 4 Ir at 3.01 Å and 4 Mg at 3.01 Å", "Sb": "5 Ir (4 at 2.66 and 1 at 2.67 Å), 4 Mg at 3.06 Å and 1 Sb at 3.18 Å"}, "lowest_mixture_of_other_formulas": [{"formula": "IrSb2", "space_group": "P2_1/c", "share_of_atoms": 0.353, "formation_energy_eV_per_atom": -0.434, "structure_is_from": "the Materials Project"}, {"formula": "MgIrSb", "space_group": "Fm-3m", "share_of_atoms": 0.353, "formation_energy_eV_per_atom": -0.463, "structure_is_from": "our own calculations"}, {"formula": "Mg2Ir3", "space_group": "C2/m", "share_of_atoms": 0.294, "formation_energy_eV_per_atom": -0.377, "structure_is_from": "the Materials Project"}], "energy_above_that_mixture_meV_per_atom": 64}, "notes_on_the_results": {"notes": ["The relaxed crystal is itself among the listed phases, one built by analogy with a form of Mg₄Ir₇As₆.", "No lower state came from starting with parallel spins."]}, "run_times": {"relaxation_and_ground_state": ["The learned potential PET-MAD, first guess at the structure, which DFT may not use (17 atoms): 11 s on 4 vCPUs (AMD EPYC).", "Our DFT code, r²SCAN single point, 5 runs (17 atoms): from 8 s (5×5×5 k-mesh, light settings) to 33 s (5×5×5 k-mesh, spin-polarised, light settings) on 4 vCPUs (Intel Xeon), summing to 1.7 min.", "Our DFT code, r²SCAN relaxation (17 atoms, 5×5×5 k-mesh, 5 steps): 6 s on 16 vCPUs (AMD EPYC).", "Our DFT code, r²SCAN single point with band energies (17 atoms, 6×6×6 k-mesh, bands at 47 k-points): 5 s on 16 vCPUs (AMD EPYC).", "Our DFT code, r²SCAN single point with density of states (17 atoms, 4×4×4 k-mesh, 8×8×8 k-mesh for the density of states): 37 s on 4 vCPUs (Intel Xeon).", "Our DFT code, r²SCAN+SOC single point with density of states (17 atoms, 4×4×4 k-mesh, 8×8×8 k-mesh for the density of states): 41 s on 16 vCPUs (Intel Xeon).", "Together these used 24 vCPU-minutes."]}}